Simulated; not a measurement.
{"formula": "Li2AuTl", "space_group": "F-43m", "property": "phonon-limited electrical resistivity", "method": {"name": "An attempt at harmonic phonons and their coupling to the electrons by linear response in r²SCAN, without spin–orbit coupling", "program": "dft", "known_error": "In our tests, several metals that have been made had an imaginary phonon in PBEsol, and of the 48 that didn't, three had one in r²SCAN."}, "notes": ["The remaining notes are on the crystal's structure and ground state.", "A real form can lie above another if it is made at high pressure or temperature. DFT can also misrank two forms, as r²SCAN puts rutile above anatase, and hcp Co above bcc."], "caution": "The crystal's structure or ground state is in some doubt; see the notes after the results.", "structure": {"cell": {"a": 6.584}, "sites": [["Li", "4a", 0, 0, 0], ["Li", "4c", 0.25, 0.25, 0.25], ["Au", "4b", 0.5, 0.5, 0.5], ["Tl", "4d", 0.75, 0.75, 0.75]], "relaxed_in": "r²SCAN", "starting_structure": "a measured one from the Crystallography Open Database"}, "values": {"resistivity_300K_microohm_cm": null}, "ground_state": {"method": "r²SCAN", "program": "dft", "energy_above_hull_meV_per_atom": 6, "magnetic_order": "none"}, "notes_on_the_results": {"notes": ["No value is given. In r²SCAN it has an imaginary harmonic phonon, of 2.7i meV at q = (1, 0, 0) in the reciprocal axes of the cell that is given. The crystal may distort, or be held by its atoms' own motion, or the functional may be wrong. A mode this small can also come from too few k-points. Over the two modes of that frequency, Li has 55% of the atoms' mean square displacement, Au 23% and Tl 21%. Of the mean square motion between Li and its nearest neighbours (Li, Tl and Au), 4% is along the bonds and the rest across them. There were 2 runs, in which the phonons' mesh, the k-points and the Fermi surface's mesh stood for supercells of the following widths. At 14, 42 and 121 Å, a calculated phonon was imaginary, at 1.4i meV. At 19, 56 and 140 Å, a calculated phonon was imaginary, at 2.7i meV. Spin–orbit coupling is left out, which may matter with Au and Tl.", "The remaining notes are on the crystal's structure and ground state.", "Another structure of this formula, one from the Materials Project in space group Fm-3m, lies 6 meV per atom below the crystal."]}, "run_times": {"this_property": ["r²SCAN single point (4 atoms, 5×5×5 k-mesh): 3 s on 4 vCPUs (AMD EPYC).", "r²SCAN relaxation, 2 runs (4 atoms, 4 steps): 5 s (8×8×8 k-mesh) and 7 s (14×14×14 k-mesh) on 4 vCPUs (AMD EPYC).", "r²SCAN DFPT electron–phonon coupling with its ground state, Boltzmann resistivity and Eliashberg equations, completed despite an imaginary phonon (4 atoms, 9×9×9 k-mesh, 3×3×3 q-mesh, 26×26×26 fine k- and q-mesh): 3.2 min on 16 vCPUs (AMD EPYC).", "r²SCAN DFPT electron–phonon coupling with its ground state, Boltzmann resistivity and Eliashberg equations, stopped early after an imaginary phonon (4 atoms, 12×12×12 k-mesh, 4×4×4 q-mesh): 46 s on 60 vCPUs (AMD EPYC).", "Together these used 98 vCPU-minutes."]}}